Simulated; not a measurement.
{"formula": "CaEuAu2In4", "space_group": "Amm2", "property": "electric field gradients and quadrupole couplings", "method": {"name": "r²SCAN", "program": "dft", "known_error": "These runs use the DFT code's usual PAW data, as the ground state did."}, "notes": ["The gradients are for atoms at rest. Vzz is the tensor's principal value of largest size. A coupling is the size of eQVzz/h, for the isotope's tabulated quadrupole moment Q (Stone, IAEA, INDC(NDS)-0833, 2021). A site's number counts its element's sites in the structure's order.", "Spin–orbit coupling is left out, which can move the gradients at and beside Eu, Au and In. In our tests it moved some heavy elements' by next to nothing, and Bi's in Bi₂Se₃ by over half.", "We haven't compared a gradient at Eu with measurement, so the known error doesn't cover it.", "The gradients are those of the magnetic state, whose order, uneven filling of the orbitals or slight distortion can give a site a gradient or an asymmetry that the structure's symmetry forbids. Where it makes a site's atoms differ, the largest is given. An NQR line leaves out the hyperfine field of that order, which would split it.", "The remaining notes are on the crystal's structure and ground state.", "r²SCAN puts Eu's filled 4f levels too high, which narrows the gap of a compound of divalent Eu or closes it, and its volume can be 5% too small.", "r²SCAN can choose the wrong magnetic order in a metal."], "caution": "Some of these results are doubtful; see the notes after them.", "values": {"sites": {"Ca": {"Vzz_1e21_V_per_m2": 1.78, "asymmetry": 0.72, "isotope": "43Ca", "quadrupole_coupling_size_MHz": 1.75, "highest_NQR_line_MHz": 0.355}, "Eu": {"Vzz_1e21_V_per_m2": 9.78, "asymmetry": 0.67, "isotope": "151Eu", "quadrupole_coupling_size_MHz": 214, "highest_NQR_line_MHz": 59.7}, "Au1": {"Vzz_1e21_V_per_m2": -5.59, "asymmetry": 0.73, "Vzz_axis": "along b", "isotope": "197Au", "quadrupole_coupling_size_MHz": 74.0, "highest_NQR_line_MHz": 40.1}, "Au2": {"Vzz_1e21_V_per_m2": 6.02, "asymmetry": 0.77, "Vzz_axis": "along a", "isotope": "197Au", "quadrupole_coupling_size_MHz": 79.7, "highest_NQR_line_MHz": 43.6}, "In1": {"Vzz_1e21_V_per_m2": 6.63, "asymmetry": 0.53, "isotope": "115In", "quadrupole_coupling_size_MHz": 124, "highest_NQR_line_MHz": 20.2}, "In2": {"Vzz_1e21_V_per_m2": 4.46, "asymmetry": 0.5, "isotope": "115In", "quadrupole_coupling_size_MHz": 83.3, "highest_NQR_line_MHz": 13.6}}}, "structure": {"cell": {"a": 7.574, "b": 4.62, "c": 11.016}, "sites": [["Ca", "2a", 0, 0, 0], ["Eu", "2b", 0.5, 0, 0.151], ["Au", "2a", 0, 0, 0.2857], ["Au", "2b", 0.5, 0, 0.8645], ["In", "4c", 0.1975, 0, 0.7118], ["In", "4c", 0.2998, 0, 0.4406]], "relaxed_in": "r²SCAN", "starting_structure": "a calculated one from the Open Quantum Materials Database"}, "ground_state": {"method": "r²SCAN", "program": "dft", "energy_above_hull_meV_per_atom": 1, "magnetic_order": "antiferromagnetic", "kind_of_order_is_decided_in_this_method": false}, "notes_on_the_results": {"notes": ["At Au2, a coarser mesh of k-points changes the gradient by 5%.", "By Löwdin's projections in the DFT code, Au1's d orbitals hold 9.60 electrons, and dxy + dx²−y² − (dxz + dyz)/2 − dz² is 0.00, with z along the axis of Vzz; Au2's d orbitals hold 9.58 electrons, and dxy + dx²−y² − (dxz + dyz)/2 − dz² is +0.01, with z along the axis of Vzz. These counts move charge from anions to cations, so they compare only between sites with like neighbours, and to about 0.03 electron. A positive imbalance makes Vzz more positive, but uneven p orbitals, which aren't counted, often outweigh it.", "The gradient at Au1 and Au2 is less sure than the known error says. Those of linear gold(I) were 11 to 38% too small, and those of square-planar gold(III) up to 1.9 mm/s off, most of all where the measured one is near zero.", "At Ca, Eu, In1 and In2, a coarser mesh of k-points may change the gradient by up to a quarter, or by 0.04 × 10²¹ V/m² where it is small.", "The remaining notes are on the crystal's structure and ground state.", "The magnetic order is undecided, since the lowest states are too close to rank with confidence.", "Spin–orbit coupling takes the ground state's density of states at the Fermi level from 0.37 to 0.47 per eV per atom."]}, "run_times": {"this_property": ["r²SCAN single point with electric field gradients (16 atoms, 539 k-points, spin-polarised): 8.0 min on 16 vCPUs (Intel Xeon).", "r²SCAN single point with electric field gradients on a coarser k-mesh as a check (16 atoms, 275 k-points, spin-polarised): 5.6 min on 16 vCPUs (Intel Xeon).", "r²SCAN single point (16 atoms, 288 k-points, spin-polarised): 2.0 min on 16 vCPUs (AMD EPYC).", "Together these used 4.2 vCPU-hours."]}}